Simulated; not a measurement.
{"formula": "La5NiIn2", "space_group": "Pbam", "property": "plasma frequency and Fermi velocity", "method": {"name": "r²SCAN", "program": "The DFT code and BoltzTraP2 26.3.1", "known_error": "In our tests on 28 metals, its plasma frequencies missed the measured ones by 13% in the median and were mostly too high, most of all in the magnets Fe and FeSn, at 1.7 and 2.6 times the measured."}, "notes": ["BoltzTraP2 interpolated the bands from 520 irreducible k-points. The sums over the Fermi surface are at 300 K, without spin–orbit coupling. The plasma frequency is Drude's, unscreened. All electrons are taken to have one mean free path λ, which isn't calculated. Correlations that make electrons heavier are left out."], "structure": {"cell": {"a": 7.847, "b": 12.774, "c": 5.036}, "sites": [["La", "2a", 0, 0, 0], ["La", "4g", 0.118, 0.3026, 0], ["La", "4h", 0.1814, 0.5757, 0.5], ["Ni", "2c", 0, 0.5, 0], ["In", "4h", 0.0946, 0.8364, 0.5]], "relaxed_in": "r²SCAN", "starting_structure": "a calculated one from the Alexandria database"}, "values": {"plasma_frequency_eV": 1.89, "rms_fermi_velocity_1e5_m_per_s": 2.02, "resistivity_times_mean_free_path_1e-16_ohm_m2": 30.0, "lowest_plasma_frequency_eV": 1.75, "highest_plasma_frequency_eV": 1.98, "resistivity_times_mean_free_path_along_best_axis_1e-16_ohm_m2": 26.9, "resistivity_times_mean_free_path_along_worst_axis_1e-16_ohm_m2": 36.3}, "ground_state": {"method": "r²SCAN", "program": "dft", "energy_above_hull_meV_per_atom": 38, "magnetic_order": "none"}, "notes_on_the_results": {"notes": ["The plasma frequency is 1.98 eV along b, 1.95 along c and 1.75 along a, with a root mean square of 1.89. On their own k-mesh, these sums have 1.06 states per eV and atom at the Fermi level.", "The resistivity times λ is 26.9 × 10⁻¹⁶ Ω m² along c, 28.2 along b and 36.3 along a, with a harmonic mean of 30.0."]}, "run_times": {"this_property": ["r²SCAN single point with band energies, 7 runs (16 atoms, 108 k-points): from 19 s (bands at 36 k-points) to 79 s (bands at 520 k-points) on 16 vCPUs (AMD EPYC), summing to 5.7 min.", "BoltzTraP2, band interpolation and Boltzmann transport, 4 runs (16 atoms): from 3 s (13 bands, 36 irreducible k-points) to 4 s (14 bands, 520 irreducible k-points) on 4 vCPUs (Intel Xeon), summing to 13 s.", "Together these used 92 vCPU-minutes."]}}